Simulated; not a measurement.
{"formula": "Mg2Ti4CN", "space_group": "P-3m1", "property": "optical response and colour of a metal", "method": {"name": "r²SCAN", "program": "dft", "known_error": "In our tests on 21 metals, its reflectance near 633 nm missed the measured one by 4 percentage points in the median, but by 19 to 28 in copper, TiN and AuAl₂, and in an earlier test by 38 in VN."}, "notes": ["The spectrum is that of independent particles, without local fields or spin–orbit coupling. The free electrons' damping isn't calculated, but taken as 0.1 eV. The transitions between bands are smeared by 0.1 eV, and their lifetimes, which would smooth peaks and dips, are left out.", "A reflectance is a flat surface's at normal incidence, and the colour is that of its mirror reflection in daylight. They and ε are means over polarisations. The film is free-standing and has that mean ε, and the sunlight is AM1.5G. The sphere is far smaller than the wavelength, and a value for a range is a mean over photon energy.", "The lowest plasmon is taken as the first energy at which ε₁ rises through zero with an ε₂ under 2, or under 5 if that zero is sharp. The strongest peak of energy loss can lie far higher. Over 8 eV ε₁ often grazes zero, so the plasmon can be many eV wide, and another zero could have counted. Its energy hasn't been tested against measurement."], "structure": {"cell": {"a": 3.074, "c": 14.695}, "sites": [["Mg", "2d", "1/3", "2/3", 0.2527], ["Ti", "2d", "1/3", "2/3", 0.574], ["Ti", "2d", "1/3", "2/3", 0.9233], ["C", "1a", 0, 0, 0], ["N", "1b", 0, 0, 0.5]], "relaxed_in": "r²SCAN", "starting_structure": "a calculated one from the Open Quantum Materials Database"}, "values": {"unscreened_plasma_energy_of_free_electrons_eV": 3.42, "least_unscreened_plasma_energy_over_polarisations_eV": 2.15, "polarisation_of_plasmon_and_onset": "across c", "lowest_plasmon_eV": 14.59, "interband_onset_eV": null, "reflectance_percent": {"450 nm": 41, "550 nm": 43, "633 nm": 49, "650 nm": 49}, "permittivity_at_633_nm": {"ε1": -0.59, "ε2": 15}, "interband_ε2": {"0.5 eV": 29, "0.75 eV": 30, "1 eV": 28, "1.25 eV": 24, "1.5 eV": 20, "2 eV": 14, "3 eV": 11, "5 eV": 8.5}, "plasmonic_quality_−ε1/ε2_at_633_nm": 0.04, "colour_CIELAB": {"L*": 73, "a*": 1, "b*": 4, "C*": 4}, "sunlight_absorbed_by_an_opaque_piece_percent": 48, "daylight_through_a_10_nm_film_percent": 34, "width_of_hyperbolic_range_eV": 0.0, "absorption_of_a_small_sphere_in_water_um2_per_um3": {"400 to 700 nm": 18, "700 to 1350 nm": 6.4}, "mean_interband_ε2_from_800_to_2500_nm": 26}, "ground_state": {"method": "r²SCAN", "program": "dft", "energy_above_hull_meV_per_atom": 56, "magnetic_order": "none"}, "notes_on_the_results": {"notes": ["The free electrons' plasma energy is 3.42 eV (3.9 across c and 2.1 along c). The plasmon is given for light polarised across c, where the crystal conducts best. That polarisation's ε₁ first rises through zero at 1.82 eV, but with an ε₂ of 13 that is too damped to count as a plasmon. The lowest zero that is sharp, or has little loss, is the plasmon at 14.59 eV.", "Up to 8 eV, the mean ε₂ of the transitions between bands has local peaks of 13 at 4.4 eV and 11 at 5.6 eV. For light polarised across c, the ε₂ of the transitions between bands is already over 1 at 0.3 eV, the lowest energy that is looked at, so no onset is given. A clear window, in which it stays under 1 just above the plasmon, is looked for only where the plasmon lies under 5 eV.", "At 633 nm, by axis, ε is 1.1 + 12i across c and −3.9 + 21i along c. Depending on the polarisation, it reflects 44% across c and 58% along c, a contrast of 14 points.", "The absorption of a small sphere of it in water has no strong, clear peak between 0.5 and 5 eV, but rises to 61 μm² per μm³ by 5 eV. The sphere's plasmon needs ε₁ near −3.5 and a small ε₂.", "From 0.56 eV to 1.81 eV, ε₁ is negative for one polarisation and positive for another, and that is the widest of several such stretches. But to count as hyperbolic it has to be larger in size than ε₂ in both, and no such range is 0.05 eV wide. Within that stretch it comes nearest at 1.28 eV, where ε is −8.0 + 24i across c and 13 + 24i along c."]}, "run_times": {"this_property": ["r²SCAN single point with independent-particle optics (8 atoms, 576 k-points, 98 bands, k·p interpolation between the k-points): 49 s on 4 vCPUs (AMD EPYC)."]}}